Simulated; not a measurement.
{"formula": "VO(PO4)", "space_group": "C2/m", "property": "relaxed structure and formation energy", "method": {"name": "r²SCAN+rVV10", "program": "dft", "known_error": "On layered crystals in our tests, it missed measured formation enthalpies by 0.08 eV per atom and volumes by 1.9% on average. Its competing phases and elements may have used any of our builds. Put on one zero, their energies agreed within 0.13 meV per atom in nine of ten, but about one magnetic run in fifty ended in another state."}, "notes": ["The hull is built from a list of measured and predicted phases of these elements, in the same method. Most of those were relaxed by a learned potential and then loosely by DFT, which in a few left the potential's cell as it was.", "In our tests the cohesive energies of 22 transition metals missed by 0.4 eV per atom on average, and a compound carries its elements' errors in proportion.", "A label such as O1 counts that element's sites, in the structure's order.", "The formation energy is relative to bcc V, black P (measured enthalpies usually start from red P or else from white P, which lies higher) and O₂ molecules.", "In our tests on thirteen oxides of pentavalent V, the gap in r²SCAN was from 13% narrower than the measured one to 30% wider, and more often wider."], "caution": "Some of these results are doubtful; see the notes after them.", "values": {"formation_energy_eV_per_atom": -2.454, "energy_above_hull_meV_per_atom": 23, "cohesive_energy_eV_per_atom": 5.7, "band_gap_eV": 2.04, "gap_is_direct": false, "least_direct_gap_eV": 2.27, "density_g_per_cm3": 3.35, "volume_Å3_per_atom": 11.46, "magnetic_order": "none", "dimensions_of_bonding": 2, "is_polar": false, "nearest_neighbours_Å": {"P–O": 1.53, "V–O": 1.55}, "neighbours": {"V": "5 O (1 at 1.55 and 4 at 1.85 to 1.97 Å) [VO₅ square pyramid; 1 more O at 2.56 Å]", "P": "4 O (2 at 1.53, 1 at 1.54 and 1 at 1.55 Å)", "O1": "1 P at 1.55 Å and 1 V at 1.97 Å (P–O–V 123°)", "O2": "1 P at 1.54 Å and 1 V at 1.85 Å (P–O–V 141°)", "O3": "1 V at 1.55 Å", "O4": "1 P at 1.53 Å and 1 V at 1.89 Å (P–O–V 134°)"}, "shortest_distances_of_other_pairs_Å": {"V–V": 3.61}, "lowest_mixture_of_other_formulas": [{"formula": "V2(PO4)3", "space_group": "P2_1/c", "share_of_atoms": 0.809, "formation_energy_eV_per_atom": -2.442, "structure_is_from": "the Materials Project"}, {"formula": "V2O5", "space_group": "P4/n", "share_of_atoms": 0.167, "formation_energy_eV_per_atom": -2.507, "structure_is_from": "our own calculations"}, {"formula": "O2", "space_group": "C2/m", "share_of_atoms": 0.024, "formation_energy_eV_per_atom": -0.068, "structure_is_from": "the Materials Project"}], "energy_above_that_mixture_meV_per_atom": -58}, "measured": ["Measured on VOPO4 (phase not stated): formation enthalpy -1658.5 kJ/mol (298 K).", "Measured on VPO5 (Pnma): volume 11.87 Å³/atom (diffraction)."], "structure": {"cell": {"a": 8.678, "b": 6.184, "c": 6.199, "beta": 105.39}, "sites": [["V", "4i", 0.1841, 0, 0.2204], ["P", "4i", 0.2463, 0, 0.752], ["O", "4i", 0.1221, 0, 0.8909], ["O", "4i", 0.1525, 0, 0.5043], ["O", "4i", 0.3693, 0, 0.2746], ["O", "8j", 0.1457, 0.3004, 0.1953]], "relaxed_in": "r²SCAN+rVV10", "before_relaxation": {"source": "a calculated one from the Materials Project", "space_group": "C2/m", "cell": {"a": 8.771, "b": 6.198, "c": 6.205, "beta": 105.16}, "sites": [["V", "4i", 0.1844, 0, 0.2207], ["P", "4i", 0.2458, 0, 0.7517], ["O", "4i", 0.1238, 0, 0.8919], ["O", "4i", 0.1528, 0, 0.5054], ["O", "4i", 0.3702, 0, 0.2751], ["O", "8j", 0.1479, 0.3009, 0.1969]]}}, "notes_on_the_results": {"notes": ["DFT reaches this structure both by itself and after a learned potential has taken the relaxation's first steps. No distortion of lower symmetry was looked for, except any that an order of spins or orbitals brings, so the crystal may be unstable against one.", "In a separate calculation of its elastic constants at 0 K, a strain lowered the structure's energy, so it came out mechanically unstable. These values are for it undistorted.", "Through its 5 O, V shares corners with 4 P. Through its 4 O, P shares corners with 4 V.", "The strongest bonds, judged by their lengths, form layers, and the shortest contact between those is V–O at 2.56 Å. The longer bonds between the layers would make it count as three-dimensional if all were about 0.1 Å shorter, so calling it layered says little about how firmly the layers hold.", "The crystal lies 23 meV per atom above another structure of this formula, one from the Materials Project in space group P4/n. That structure has a formation energy of −2.477 eV per atom and 10.9 Å³ per atom, and is listed with 14 atoms in its primitive cell. On its own mesh of k-points, that structure's gap is 2.3 eV in r²SCAN+rVV10. The Materials Project or the COD lists a sample in that space group.", "The V₂O₅ in the mixture lies 13 meV per atom below a measured form, which is in space group Pmmn (COD 2020756).", "No moments survive from a start with parallel spins.", "The band gap is indirect, from Γ to the zone-boundary point k = (0.5, 0.5, −0.5). The least direct gap lies at Γ. Here k is in the reciprocal axes of the conventional cell."]}, "run_times": {"relaxation_and_ground_state": ["The learned potential PET-OMat, first guess at the structure, which DFT may not use (14 atoms): 12 s on 4 vCPUs (AMD EPYC).", "r²SCAN+rVV10 single point, 2 runs (14 atoms, spin-polarised): 14 s (60 k-points) and 15 s (48 k-points) on 4 vCPUs (AMD EPYC).", "r²SCAN+rVV10 single point (14 atoms, 245 k-points): 11 s on 16 vCPUs (AMD EPYC).", "r²SCAN+rVV10 relaxation, 3 runs (14 atoms): from 6 s (48 k-points, 5 steps) to 9 s (48 k-points, 10 steps) on 16 vCPUs (AMD EPYC), summing to 23 s.", "r²SCAN+rVV10 single point with band energies (14 atoms, 60 k-points, bands at 115 k-points): 21 s on 16 vCPUs (AMD EPYC).", "r²SCAN+rVV10 single point with band energies (14 atoms, 60 k-points, bands at 12 k-points): 9 s on 4 vCPUs (AMD EPYC).", "Together these used 18 vCPU-minutes."]}}